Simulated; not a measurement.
{"formula": "KAgYCl6", "space_group": "C2", "property": "magnetic ground state among collinear orders", "method": {"name": "r²SCAN+rVV10", "program": "dft", "known_error": "On insulators without a U in our tests, it told rightly whether a magnet has a net moment or is an antiferromagnet in 124 of 135, missed measured ordered moments by 0.4 μB on average, and gave an order to 9 of 22 that really have none. Its competing phases and elements may have used any of our builds. Put on one zero, their energies agreed within 0.13 meV per atom in nine of ten, but about one magnetic run in fifty ended in another state."}, "notes": ["The moments are spins alone, and a site's is that within a sphere whose radius is about 0.4 of its atom's shortest bond.", "A label such as Cl1 counts that element's sites, in the structure's order.", "Without a U, the gap in r²SCAN+rVV10 of a compound with moments on an open d shell can be several times too narrow."], "caution": "Some of these results are doubtful; see the notes after them.", "values": {"magnetic_order": "antiferromagnetic", "kind_of_order_is_decided_in_this_method": false, "net_moment_μB_per_formula_unit": 0.0, "site_moments_μB": {"Ag": [0.4, -0.4], "Cl1": [0.13, -0.13], "Cl3": [0.11, -0.11]}, "list_of_orders": [{"order": "the ground state's order (spins opposed in none of the Ag–Ag pairs at 6.62 Å and all at 6.68 Å)", "energy_meV_per_magnetic_atom": -0.7}, {"order": "spins opposed in half of the Ag–Ag pairs at 6.62 Å and all at 6.68 Å", "energy_meV_per_magnetic_atom": -0.4}, {"order": "spins opposed in half of the Ag–Ag pairs at 6.62 Å and none at 6.68 Å", "energy_meV_per_magnetic_atom": -0.3}, {"order": "spins opposed in all of the Ag–Ag pairs at 6.62 Å and none at 6.68 Å", "energy_meV_per_magnetic_atom": -0.3}, {"order": "parallel spins", "energy_meV_per_magnetic_atom": 0}]}, "structure": {"cell": {"a": 7.057, "b": 11.213, "c": 6.675, "beta": 94.27}, "sites": [["K", "2a", 0, 0, 0], ["Ag", "2b", 0, 0.3204, 0.5], ["Y", "2b", 0, 0.6658, 0.5], ["Cl", "4c", 0.1253, 0.48, 0.7282], ["Cl", "4c", 0.1796, 0.803, 0.7558], ["Cl", "4c", 0.1846, 0.1671, 0.7002]], "relaxed_in": "r²SCAN+rVV10", "starting_structure": "a calculated one from the Alexandria database"}, "ground_state": {"method": "r²SCAN+rVV10", "program": "dft", "energy_above_hull_meV_per_atom": 51}, "notes_on_the_results": {"notes": ["By their coarse meshes of k-points, the list's energies can be several meV off.", "The lowest orders that were compared lie within 1 meV per magnetic atom of each other, so in this method the crystal would order only below about 10 K, if at all, unless other pairs of spins couple more strongly.", "The magnetic order is undecided, since the lowest states are too close to rank with confidence. One of them has a net moment of 1.0 μB per formula unit, and the values are for another. Spins are parallel out to 6.62 Å, and opposed in all of the Ag–Ag pairs at 6.68 Å and in none at 7.06 Å. The spins form alternating (001) layers, 6.7 Å apart. With its spins parallel, the net moment is 1.00 μB per formula unit, which counts the spin outside the spheres too.", "This is the lowest state found from seven collinear starts. The list's distances and energies, per Ag, are from rougher runs with fewer k-points, on the structure relaxed from parallel spins. With the full k-points, and relaxed only where that promised a gain, this state lies 0.7 meV per Ag below parallel spins. Relaxing this order promised next to no gain, so its structure is the one to which the parallel start relaxed. The gap depends on the order: in r²SCAN+rVV10 and on the same k-points, another state, with a net moment of 1.0 μB per formula unit, has a gap that is 0.08 eV narrower. The list leaves out further states, from +0.1 up."]}}